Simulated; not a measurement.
{"formula": "LiZnBO3", "space_group": "P-1", "property": "quasiparticle band gap", "method": {"name": "G₀W₀ from r²SCAN with the DFT code's correction for the incomplete basis and the self-energy's off-diagonal terms, without phonons or spin–orbit coupling, but for the values that name the coupling", "program": "The DFT code, with the basis correction and the off-diagonal terms from", "known_error": "In our tests on 8 compounds of Zn, G₀W₀ from r²SCAN with the basis correction and the self-energy's diagonal alone missed 4 measured band gaps by 0.3 eV on average (by 11% in the median) and by 0.6 at worst, and was too wide in 3 and too narrow in 1. It lay from 0.13 eV below to 1.20 eV above the 4 measured optical gaps, which excitons can lower, and differed from them by 18% in the median. Spin–orbit coupling was included in those tests. This record also has the off-diagonal terms, which usually narrow the gaps of Zn's oxides. With them and with spin–orbit coupling, in 3 compounds of Zn, G₀W₀ from r²SCAN missed 3 measured band gaps by 0.2 eV on average (by 9% in the median) and by 0.3 at worst, and was too wide in 2 and too narrow in 1."}, "notes": ["For the gap with spin–orbit coupling, each band edge is moved as the coupling moves it in r²SCAN.", "Excitons absorb light below this gap: by some tens of meV in a covalent semiconductor, by up to several tenths of an eV in an oxide, and by 1 to 4 eV where molecular ions or separate groups, such as NO₂⁻ or VO₄³⁻, hold them.", "Coordinates of k are in the reciprocal axes of the conventional cell."], "structure": {"cell": {"a": 5.06, "b": 6.006, "c": 7.989, "alpha": 103.46, "beta": 89.96, "gamma": 90.47}, "sites": [["Li", "2i", 0.1733, 0.2723, 0.1029], ["Li", "2i", 0.1774, 0.9693, 0.7738], ["Zn", "2i", 0.322, 0.1551, 0.4204], ["Zn", "2i", 0.3426, 0.4618, 0.7829], ["B", "2i", 0.1737, 0.6641, 0.4133], ["B", "2i", 0.3341, 0.8368, 0.0759], ["O", "2i", 0.0983, 0.3253, 0.5988], ["O", "2i", 0.2007, 0.9965, 0.1973], ["O", "2i", 0.2004, 0.7343, 0.9273], ["O", "2i", 0.3, 0.8345, 0.5346], ["O", "2i", 0.3064, 0.4901, 0.3045], ["O", "2i", 0.4034, 0.2128, 0.9025]], "relaxed_in": "r²SCAN", "starting_structure": "a calculated one from the Materials Cloud three-dimensional crystals database, as copied in the data set Massive Atomic Diversity"}, "values": {"band_gap_eV": 6.84, "gap_type": "indirect", "valence_top_at": "zone-boundary point k = (0.5, −0.5, 0)", "conduction_bottom_at": "Γ", "least_direct_gap_eV": 6.9, "least_direct_gap_at": "Γ", "numerical_error_eV": 0.25, "quasiparticle_weight_at_valence_top": 0.8, "quasiparticle_weight_at_conduction_bottom": 0.85, "gap_between_the_same_states_in_r²SCAN_eV": 4.22, "gap_between_the_same_states_with_bare_exchange_eV": 14.6, "band_gap_with_spin_orbit_eV": 6.84, "least_direct_gap_with_spin_orbit_eV": 6.9}, "ground_state": {"method": "r²SCAN", "program": "dft", "energy_above_hull_meV_per_atom": 0, "band_gap_eV": 4.22, "magnetic_order": "none"}, "notes_on_the_results": {"notes": ["In r²SCAN the valence-band top lies elsewhere, at Γ. G₀W₀ puts the band there 0.06 eV below its own top.", "On 24 k-points, with the screening and the empty bands cut off at 100 eV, G₀W₀'s gap is an unconverged 6.30 eV between the two states that form the edges with the basis correction, but before the bands mix. Extrapolating the mesh, from 12 and 24 points, changes that by −0.01 eV. The DFT code's own correction for the incomplete basis, taken from two further runs on that finer mesh, one without it and one with it and with the program's own choice of bands and screening cutoff, changes it by +0.61 eV. The self-energy's off-diagonal terms, which let the bands mix, are from one more run on that mesh, and change the gap by −0.06 eV. The numerical error is about ±0.25 eV, mostly from the basis. The basis's share of that error isn't measured for this crystal, but is taken as 40% of the correction, and at least 0.25 eV. That of the mixing isn't estimated, and is left out.", "Where r²SCAN mixes Zn's filled 3d levels into the valence top, the off-diagonal terms can undo part of that and raise the top, though no second code has checked by how much.", "The weights Z, the gaps between the same states and any remark on the bands' order are for the states before they mix.", "The compact d levels of Zn converge very slowly with the basis in GW, so where they form a band edge, the gap rests on the DFT code's correction for that basis, and may be off by a few tenths of an eV. Its accuracy isn't established for Zn, where the error may be larger.", "Spin–orbit coupling changes r²SCAN's gap by under 0.02 eV.", "The quasiparticle equation is linearised, but for the off-diagonal terms' effect, which is the difference between its roots with and without them. The weights Z are from the runs without the basis correction.", "The DFT code gives the quasiparticle levels and their correction for the basis, and our own scripts extrapolate them in k-points and interpolate them onto a denser mesh of k-points."]}, "run_times": {"this_property": ["G₀W₀@r²SCAN quasiparticle energies with their ground state (24 atoms, 12 k-points, 608 bands, 100 eV screening cutoff): 48 s on 4 vCPUs (Intel Xeon).", "G₀W₀@r²SCAN quasiparticle energies with their ground state (24 atoms, 24 k-points, 608 bands, 100 eV screening cutoff): 19 s on 16 vCPUs (AMD EPYC).", "r²SCAN single point with band energies (24 atoms, 48 k-points, bands at 15 k-points): 7 s on 16 vCPUs (AMD EPYC).", "G₀W₀@r²SCAN quasiparticle energies without the basis correction, with their ground state (24 atoms, 24 k-points, 608 bands, 100 eV screening cutoff): 3.8 min on 4 vCPUs (Intel Xeon).", "G₀W₀@r²SCAN quasiparticle energies with the basis correction, with their ground state (24 atoms, 24 k-points, 390 bands, 101 eV screening cutoff): 3.9 min on 4 vCPUs (Intel Xeon).", "G₀W₀@r²SCAN quasiparticle energies with the basis correction and off-diagonal terms, with their ground state (24 atoms, 24 k-points, 390 bands, 101 eV screening cutoff): 97 s on 4 vCPUs (Intel Xeon).", "r²SCAN+SOC single point with band energies (24 atoms, 48 k-points, with a search for the band edges over many further k-points): 18 s on 16 vCPUs (AMD EPYC).", "Together these used 52 vCPU-minutes."]}}